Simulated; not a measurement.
{"formula": "LuAlO3", "space_group": "P6_3/mmc", "property": "point defect", "of": {"defect": "Al vacancy"}, "method": {"name": "r²SCAN supercell at one k-point, searched from several starting structures in PBEsol, corrected for its size, and set against HSE06's band edges", "program": "VASP 6.6.1, with our DFT code for the band edges and the permittivity, and pydefect 0.10.1 for the correction"}, "notes": ["Charges from +3 to −3 were calculated, in a supercell of 90 atoms whose images lie 10.1 Å apart. There, at one mean-value k-point, away from Γ, VASP relaxed 33 defect structures with PBEsol, and then, with r²SCAN, the best at each charge that the defect held. A relaxation stops, often at its first step in the second functional, once it is predicted to gain under 4 meV more in the first or 8 meV in the second, and that gain is counted. One that runs out of steps may have up to 50 meV left. The size correction (after Kumagai and Oba) uses a static permittivity of 12.0 to 19.1 by axis.", "At a charge of −1 or above, the vacancy's holes can bond the anions around it in many ways. So further starting structures brought those anions together, or moved one towards the empty site. The most promising new structures, if any, were also relaxed in r²SCAN, and count where it finds them clearly lower. A still lower one isn't ruled out.", "Each charge's spin was chosen at a k-point that splits degenerate levels, and in PBEsol unless another came close there, so a higher one may be the true one. Only the nearest neighbours are listed, so longer bonds may be left out.", "The remaining notes are on the crystal's structure and ground state.", "The gap in r²SCAN is typically 20 to 30% too narrow, by our tests."], "caution": "Some of these results are doubtful; see the notes after them.", "structure": {"cell": {"a": 3.369, "c": 11.483}, "sites": [["Lu", "2a", 0, 0, 0], ["Al", "2c", "1/3", "2/3", 0.25], ["O", "2b", 0, 0, 0.25], ["O", "4f", "1/3", "2/3", 0.0913]], "relaxed_in": "r²SCAN", "starting_structure": "a calculated one from the Alexandria database"}, "values": {"stable_charges": null, "transition_levels": null, "formation_energy_with_fermi_level_at_valence_band_top_eV": null, "formation_energy_with_fermi_level_in_mid_gap_eV": null}, "ground_state": {"method": "r²SCAN", "program": "our DFT code", "energy_above_hull_meV_per_atom": 83, "magnetic_order": "none"}, "notes_on_the_results": {"notes": ["The band edges are HSE06's, by our DFT code, 5.3 eV apart. Aligned by the mean electrostatic potential, HSE06's valence-band top lies 0.92 eV below r²SCAN's, and its conduction-band bottom 0.19 eV above r²SCAN's, whose gap is 4.19 eV with the supercell's settings. Unless it is said below, a deep level stays put while those edges move, so its depth changes by that edge's shift.", "The defect's levels aren't settled, since the perfect crystal itself gains by the distortion that the defect sets off.", "What follows is what came out all the same, and none of it is settled. Started from the distortion around one of the defect's states, the perfect supercell falls by 1.89 eV in PBEsol, and each state's energy may hold a gain of that kind. As the Fermi level rises through the gap, the defect's charge goes from +3 to +2, then +1, then −1, then −2, then −3. (+3/+2) lies 0.52 eV above the valence-band top and 4.78 eV below the conduction-band bottom. (+2/+1) lies 0.82 eV above the valence-band top and 4.48 eV below the conduction-band bottom. (+1/−1) lies 0.83 eV above the valence-band top and 4.47 eV below the conduction-band bottom. It takes more than one electron at once (negative U), and there the charge 0 lies 0.14 eV higher. (−1/−2) isn't settled: it comes out 1.20 eV above the valence-band top and 4.10 eV below the conduction-band bottom, but would move towards the trapped hole's level by as much as that one is too deep. The crossing (−1/−3) doesn't depend on that, and lies 1.48 eV above the valence-band top. (−2/−3) lies 1.76 eV above the valence-band top and 3.54 eV below the conduction-band bottom: its hole traps itself on a single O (one with 2 Al and 1 Lu neighbours). That comes from the closed shell's own orbital, counted from the band edge, which avoids the self-interaction that spreads such a carrier. This level moves with that edge, so HSE06's shift is no part of its depth.", "At a charge of −3, its 5 nearest O (at first 1.82 to 1.95 Å away) move by 0.1 to 0.5 Å outwards. At a charge of −1, with two unpaired electrons and 51% of the atoms' spin on two O, its 5 nearest O (at first 1.82 to 1.95 Å away) move by 0.1 to 0.4 Å outwards. At a charge of +1, one O atom nearby moves 2.1 Å, into the empty site, and then has 2 O at 1.45 to 1.58 Å. At a charge of +2, with one unpaired electron and 67% of the atoms' spin on three O, one O atom nearby moves 1.4 Å towards the site, and then has 1 O at 1.30 Å. At a charge of +3, one O atom nearby moves 1.3 Å towards the site, and then has 2 O at 1.43 to 1.52 Å, while one other O atom moves 1.3 Å towards the site, and 4 atoms have between them formed 3 O–O bonds of 1.43 to 1.52 Å. At a charge of −2 the defect has the trapped hole. 69% of its orbital is on one O, with 6% on another O nearby. The first O's 2 bonds to Al, of 1.78 Å, lengthen by 0.08 Å, and its bond to Lu, of 2.23 Å, lengthens by 0.24 Å.", "Formation energy, not settled: −0.91 eV with the Fermi level in mid-gap (1.09 eV at the valence-band top and −8.86 eV at the conduction-band bottom), under the conditions of growth that favour the defect most, with a chemical potential, counted from the element at 0 K, of −6.79 eV for Al, in equilibrium with O₂ gas at 1000 K and 1 bar, solid Lu₂O₃ from the Materials Project and solid Lu₃Al₅O₁₂ from the Materials Project. Under the conditions that favour it least, it costs 6.64 eV more. Where the energy is below zero, the defect would form until it had moved the Fermi level. These energies put the crystal 83 meV per atom above its competing phases of other formulas, so it is taken as level with them, which narrows the chemical potentials' range or fixes them.", "At a charge of −2 the defect can capture an electron from the conduction-band bottom, which frees 3.54 eV. Its luminescence isn't settled, since its levels aren't, so these numbers are only for information. The atoms then move, by 2.4 amu^½ Å in mass-weighted distance, and give 1.13 eV to phonons, so the emission peaks at 2.41 eV. Of that relaxation, 0.26 eV is the correction for the cell's size, mostly for the ions' polarisation beyond it. The motion and its forces are only those within the cell. By the forces that set off that motion, the phonons' mean energy is 66 meV, and so the Huang–Rhys factor is 17. That makes the band 0.64 eV wide at half its height in the cold, and 0.69 eV at 300 K. The two states' parabolas cross 1.3 eV up, which is the classical barrier to capture without light. Any error in HSE06's gap passes into these energies.", "The remaining notes are on the crystal's structure and ground state.", "Another structure of this formula, one from the Materials Project in space group Pnma, lies 75 meV per atom below the crystal."], "on_the_method": {"known_error": "This sort of defect wasn't checked systematically, but donors' levels deeper than 0.1 eV were 0.4 eV from measured ones on average, and anion vacancies' 0.6 eV; formation energies were 0.5 eV off for Schottky and Frenkel pairs, nearly all in halides, and a like calculation of neutral oxygen vacancies was 0.8 eV off."}}, "run_times": {"this_property": ["Our DFT code, r²SCAN single point (10 atoms, 98 k-points): 6 s on 4 vCPUs (AMD EPYC).", "Our DFT code, HSE06 single point with band energies (10 atoms, 72 k-points, bands at 1 k-point): 14 s on 16 vCPUs (Intel Xeon).", "Our DFT code, r²SCAN single point with band energies (10 atoms, 243 k-points, bands at 4 k-points): 7 s on 4 vCPUs (AMD EPYC).", "Our DFT code, r²SCAN DFPT Γ-point phonons, permittivity and Born charges with their ground state (10 atoms, 98 k-points, further k-points of its own for the field's response): 13 s on 16 vCPUs (AMD EPYC).", "pydefect, finite-size charge corrections, 47 runs: 2 to 8 s each on 4 vCPUs, summing to 2.0 min.", "Its runs, timed or not, include those on the perfect crystal, and any on an element, but not those behind its hull of competing phases."]}}